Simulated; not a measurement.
{"compound": "Ag3(C8H10F3N2)3", "formula": "C24H30Ag3F9N6", "g_per_mol": 897.1, "ligands_with_charges_guessed_from_their_bond_lengths": {"C8H10F3N2": "CC(C)(C)c1cc(C(F)(F)F)[n-]n1, bound by 2 N to 2 metal atoms"}, "crystal": "The start is a measured structure (at 293 K, H. V. Rasika Dias et al., 2007, doi:10.1021/ic062374k; COD 4307868). Some of its sites were disordered, and only one of each was kept. As it's used here, it's in P2_1/c and is made of molecules, with 4 C24H30Ag3F9N6 in a primitive cell.", "method": "Plane-wave PAW DFT in VASP 6.6.1, at 520 eV, without spin–orbit coupling. rev-vdW-DF2 relaxed the crystal, with its cell and in its starting symmetry unless a mode at Γ proved clearly unstable, and the free molecule. r²SCAN-D4, r²SCAN+rVV10 and, in all but the dearest crystals, PBE0-D4 are single points on those structures. The compound is taken to stay this crystal and to evaporate whole: melting, other crystal forms, the loss of a ligand and decomposition weren't calculated, so a value doesn't show that it can be sublimed. Each molecule is in a cube that keeps it over 9 Å from its images, with a dipole correction. The crystal's k-mesh is 2×1×1 for its energies, in a primitive cell of 9.5×14.3×21.4 Å, and repeats over at least 10.5 Å for its relaxation. PBE0's exact exchange is cut off at 7 Å in both phases. No other size of molecule was tried in the vapour. Its vibrations weren't calculated, so it has no vapour pressure, and the crystal's stability is untested.", "known_errors": ["In a check against measurements, rev-vdW-DF2 met our marks for enthalpies and temperatures, but missed our mark for changes between like compounds. They're mostly halides, carbonyls, cyclopentadienyls and β-diketonates, with no amide or alkoxide. Some vibrations, single points and gases' shapes were redone after its first scores.", "On 69 measured crystals the enthalpy's mean error was 13% in rev-vdW-DF2, 13% in r²SCAN-D4, 19% in r²SCAN+rVV10 and 11% in PBE0-D4, with biases of +8%, +3%, +17% and +3%. Part of that is the measurements', as two of one compound differ by 13% on average, in the 39 that have several. In rev-vdW-DF2 the change between 92 like pairs was off by 14 kJ/mol (81% of its mean size), with the right sign in 40 of the 53 changes of 10 kJ/mol or more.", "On 29, the kelvins at which a measured pressure is reached were off by 8%, 12%, 8% and 12%, in that order of methods, and the pressures by a mean 1.0, 1.6, 1.0 and 1.7 powers of ten. For the 16 metal-organics, hypothetical packings included, log10 of the calculated pressure over the measured one averaged +1.2, +1.9, +0.1 and +2.4, and 9 M(acac)3's entropies of sublimation were 12 to 20% too high, which r²SCAN+rVV10's high enthalpies offset.", "Hypothetical packings were off by 24% in 25 enthalpies and 15% in 6 temperatures, in rev-vdW-DF2. The worst temperature, ZrBr4's, was off by -44%.", "A second DFT program, our DFT code, repeated 44 early crystals' static energies on the same structures. It differed by a mean 1.5% in r²SCAN+rVV10, but was always lower in rev-vdW-DF2: by 4 to 7% for compounds with carbon, and by up to 18% for halides.", "In small crystals, 680 eV (six tested) or finer grids (five) moved the static energies by 0.6% at most. Another 3 Å on the least vacuum and the mesh's least repeat (eleven) moved them by up to 0.3%, or 2% in SbI3. A larger cell for the vibrations moved six crystals' entropies by up to 1.6%, and their lowest optical modes by up to 7%, but in 39 whose first cell had forces of over 0.04 eV/Å it moved the entropy by up to 6%, and in 17 of those a low mode by 10 to 58%. ", "For a random 30 early molecules of over 35 atoms, a longer search of the gas's shapes, from another seed, gained at most 0.6 kJ/mol (0.3% of the static energy). "], "spin": {"net_unpaired_electrons": "0", "about": "No other spin of the crystal's own molecule was calculated. The monomer's spin was chosen separately."}, "sublimation": [{"change": "Ag3(C8H10F3N2)3, crystal → Ag3(C8H10F3N2)3, gas", "static_energy_kJ_per_mol": {"rev-vdW-DF2": 178.7, "r²SCAN-D4": 176.6, "r²SCAN+rVV10": 210.5, "PBE0-D4": 159.9, "range": "50.6 kJ/mol, 28% of their mean size"}, "enthalpy_at_298_K_kJ_per_mol_guessed_as_2RT_less": {"rev-vdW-DF2": 173.8, "r²SCAN-D4": 171.6, "r²SCAN+rVV10": 205.5, "PBE0-D4": 154.9, "range": "50.6 kJ/mol, 29% of their mean size"}}, {"change": "1/3 Ag3(C8H10F3N2)3, crystal → AgC8F3H10N2 (the monomer), gas", "static_energy_kJ_per_mol": {"rev-vdW-DF2": 273.8, "r²SCAN-D4": 285.6, "r²SCAN+rVV10": 300.7, "PBE0-D4": 265.4, "range": "35.3 kJ/mol, 13% of their mean size"}, "enthalpy_at_298_K_kJ_per_mol_guessed_as_2RT_less": {"rev-vdW-DF2": 268.9, "r²SCAN-D4": 280.6, "r²SCAN+rVV10": 295.7, "PBE0-D4": 260.5, "range": "35.2 kJ/mol, 13% of their mean size"}}], "parts_of_the_first_static_energy_kJ_per_mol": {"parting_the_rigid_molecules_in_rev-vdW-DF2": 205.1, "their_relaxing_in_the_gas_in_rev-vdW-DF2": -26.4, "the_D4_term_of_r²SCAN-D4": 128.2, "the_D4_term_of_PBE0-D4": 213.8}, "in_rev-vdW-DF2": {"mean_bonds_Å": {"measured": {"Ag–N": 2.089}, "relaxed_crystal": {"Ag–N": 2.08}, "gas": {"Ag–N": 2.064}}, "crystal": {"density_g_per_cm3": 2.05, "short_contacts_between_molecules_Å": {"N···H": 2.54, "C···H": 2.66, "F···N": 2.93, "Ag···Ag": 3.29}, "space_group": "P2_1/c", "hall_symbol": "-P 2ybc", "cell_Å_and_degrees": [14.284, 9.535, 24.986, 90.0, 121.32, 90.0], "fractional_sites": "Ag 0.0452 0.9287 0.9175; Ag 0.2419 0.7856 0.0625; Ag 0.9719 0.7857 0.0141; F 0.6959 0.6542 0.9311; F 0.7228 0.8426 0.9870; F 0.5746 0.8240 0.8931; F 0.1738 0.0899 0.8333; F 0.2474 0.9162 0.8098; F 0.0883 0.8883 0.8030; F 0.3994 0.5774 0.2650; F 0.4191 0.6655 0.1901; F 0.3976 0.4382 0.1950; N 0.8527 0.8729 0.9293; N 0.2059 0.8971 0.9404; N 0.1921 0.6794 0.1162; N 0.8797 0.9275 0.8884; N 0.2837 0.8488 0.9980; N 0.0820 0.6667 0.0917; C 0.6967 0.9134 0.8373; C 0.3587 0.8491 0.9385; C 0.1642 0.5093 0.1690; C 0.7421 0.8639 0.8983; C 0.2509 0.8973 0.9043; C 0.2421 0.5842 0.1629; C 0.7867 0.9522 0.8324; C 0.3767 0.8192 0.9981; C 0.0634 0.5650 0.1232; C 0.6845 0.7977 0.9271; C 0.1909 0.9472 0.8386; C 0.3629 0.5670 0.2023; C 0.8040 0.8697 0.7439; C 0.6713 0.0613 0.7272; C 0.8721 0.1105 0.7874; C 0.5120 0.8433 0.1136; C 0.4524 0.6042 0.0629; C 0.5724 0.7568 0.0419; C 0.8925 0.6564 0.1153; C 0.9560 0.4132 0.1534; C 0.8835 0.4693 0.0411; C 0.7846 0.9995 0.7738; C 0.4775 0.7569 0.0541; C 0.9496 0.5271 0.1083; H 0.6103 0.9188 0.8018; H 0.4155 0.8381 0.9222; H 0.1797 0.4282 0.2031; H 0.8866 0.8260 0.7744; H 0.7962 0.8987 0.6990; H 0.7434 0.7869 0.7346; H 0.6510 0.1495 0.7478; H 0.6060 0.9822 0.7114; H 0.6707 0.1010 0.6855; H 0.9557 0.0731 0.8213; H 0.8576 0.2074 0.8057; H 0.8700 0.1361 0.7438; H 0.5348 0.9507 0.1088; H 0.5833 0.7941 0.1542; H 0.4462 0.8507 0.1241; H 0.5266 0.5533 0.1009; H 0.4237 0.5433 0.0195; H 0.3885 0.5986 0.0750; H 0.5911 0.8634 0.0333; H 0.5540 0.6907 0.0014; H 0.6466 0.7149 0.0833; H 0.9366 0.6936 0.1642; H 0.8080 0.6291 0.1019; H 0.8874 0.7439 0.0851; H 0.9953 0.3174 0.1495; H 0.8725 0.3846 0.1415; H 0.0020 0.4489 0.2025; H 0.9233 0.3739 0.0371; H 0.7997 0.4421 0.0291; H 0.8771 0.5452 0.0061"}, "gas": {"Ag3(C8H10F3N2)3": {"search": "The learned potential OrbMol-v2 relaxed 24 shaken starts, with any groups turned, and no other isomer tried. DFT relaxed the shape that it has in the crystal's start, and the potential's lowest. The second ended lower, by 0.4 kJ/mol.", "ligand_atoms_at_bonding_distance": "Ag has 2 N (×3)", "dipole_D": 0.15, "structure_Å": "Ag 1.047 0.278 -1.651; Ag -1.507 1.197 0.424; Ag 0.453 -1.485 1.220; F 2.936 -3.469 2.327; F 1.670 -4.815 1.149; F 3.860 -4.952 0.985; F 0.965 1.490 -4.809; F 0.771 3.657 -5.147; F 2.244 2.886 -3.707; F -4.615 1.212 1.933; F -3.302 2.594 3.012; F -4.660 1.275 4.133; N 1.951 -2.074 -0.071; N -0.104 1.931 -2.095; N -1.865 0.125 2.151; N 2.201 -1.378 -1.217; N -1.140 2.296 -1.286; N -1.057 -0.914 2.508; C 3.661 -3.069 -1.139; C -1.075 3.757 -2.977; C -2.577 -0.673 4.129; C 2.831 -3.096 -0.020; C -0.061 2.812 -3.118; C -2.785 0.274 3.127; C 3.232 -1.961 -1.880; C -1.743 3.398 -1.799; C -1.467 -1.412 3.702; C 2.827 -4.073 1.098; C 0.967 2.714 -4.185; C -3.830 1.326 3.055; C 4.238 0.018 -3.033; C 4.938 -2.299 -3.664; C 2.641 -1.504 -4.263; C -4.093 3.059 -1.013; C -2.524 4.571 0.263; C -3.393 5.257 -1.981; C -0.828 -3.821 3.486; C -1.479 -2.884 5.713; C 0.694 -2.197 4.678; C 3.756 -1.436 -3.200; C -2.930 4.063 -1.134; C -0.773 -2.571 4.385; H 4.462 -3.761 -1.371; H -1.289 4.584 -3.643; H -3.157 -0.797 5.035; H 4.625 0.401 -3.991; H 5.041 0.081 -2.281; H 3.422 0.686 -2.716; H 4.636 -3.347 -3.816; H 5.764 -2.275 -2.937; H 5.320 -1.916 -4.623; H 1.770 -0.894 -3.977; H 2.300 -2.541 -4.405; H 3.014 -1.122 -5.227; H -4.402 2.695 -2.006; H -4.960 3.541 -0.533; H -3.818 2.187 -0.401; H -3.383 5.054 0.755; H -1.705 5.303 0.190; H -2.189 3.748 0.913; H -3.701 4.940 -2.989; H -2.598 6.013 -2.080; H -4.257 5.738 -1.498; H -0.324 -4.666 3.983; H -0.321 -3.654 2.523; H -1.870 -4.109 3.278; H -2.530 -3.169 5.551; H -1.453 -2.021 6.396; H -0.973 -3.725 6.210; H 0.748 -1.313 5.333; H 1.205 -3.035 5.178; H 1.248 -1.972 3.754"}, "AgC8F3H10N2 (the monomer)": {"search": "The learned potential OrbMol-v2 relaxed 24 shaken starts, with its groups turned and its ligands swung about the metal. DFT relaxed the shape that it has in the crystal's start, and the potential's lowest. They ended within 0.3 kJ/mol. The potential then pulled loose donor atoms onto the metal, and searched again if that helped. DFT relaxed the result, which gained under 0.3 kJ/mol, if anything.", "net_unpaired_electrons": 0, "ligand_atoms_at_bonding_distance": "Ag has 1 N", "dipole_D": 4.11, "structure_Å": "Ag -1.399 -0.596 1.659; F -0.531 2.651 0.883; F -0.510 3.049 -1.283; F -2.080 1.777 -0.393; N 0.866 -1.168 -0.207; N -0.024 -0.234 0.168; C 1.155 0.679 -1.489; C 0.119 0.891 -0.585; C 1.593 -0.632 -1.213; C -0.728 2.077 -0.359; C 3.716 -1.867 -0.803; C 2.073 -2.699 -2.514; C 3.391 -0.607 -2.950; C 2.690 -1.442 -1.871; H 1.524 1.381 -2.230; H 4.179 -0.985 -0.334; H 4.514 -2.476 -1.260; H 3.229 -2.458 -0.015; H 2.858 -3.313 -2.986; H 1.339 -2.422 -3.288; H 1.558 -3.307 -1.756; H 3.849 0.299 -2.522; H 2.687 -0.299 -3.740; H 4.189 -1.200 -3.423"}}}, "run_times": ["r²SCAN single point on a molecule, to choose its spin, in VASP (72 atoms): 101 s on 32 vCPUs (AMD EPYC).", "rev-vdW-DF2 relaxation of a crystal and its cell in VASP, 2 runs (288 atoms): 2,246 to 11,042 s each on 32 vCPUs (AMD EPYC).", "single points on a crystal, up to r²SCAN+rVV10, in VASP (288 atoms): 1,921 s on 32 vCPUs (AMD EPYC).", "single points on a crystal, up to PBE0, in VASP (288 atoms): 9,053 s on 32 vCPUs (Intel Xeon).", "rev-vdW-DF2 single point on a molecule in its crystal's shape, in VASP (72 atoms): 209 s on 32 vCPUs (AMD EPYC).", "a search of a molecule's shapes, with the learned potential OrbMol-v2, 4 runs (24 to 72 atoms): 30 to 328 s each on 8 vCPUs (AMD EPYC, Intel Xeon).", "rev-vdW-DF2 relaxation of a molecule in VASP, 2 runs (72 atoms): 2,868 to 3,987 s each on 32 vCPUs (AMD EPYC).", "single points on a molecule, up to r²SCAN+rVV10, in VASP (72 atoms): 705 s on 32 vCPUs (AMD EPYC).", "single points on a molecule, up to PBE0, in VASP (72 atoms): 4,127 s on 32 vCPUs (Intel Xeon).", "r²SCAN single point on a molecule, to choose its spin, in VASP, 2 runs (24 atoms): 52 to 118 s each on 16 vCPUs (AMD EPYC, Intel Xeon).", "rev-vdW-DF2 relaxation of a molecule in VASP, 3 runs (24 atoms): 577 to 898 s each on 16 vCPUs (AMD EPYC).", "single points on a molecule, up to r²SCAN+rVV10, in VASP (24 atoms): 225 s on 16 vCPUs (AMD EPYC).", "single points on a molecule, up to PBE0, in VASP (24 atoms): 152 s on 16 vCPUs (AMD EPYC)."]}